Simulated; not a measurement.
{"formula": "Al5O3N3", "space_group": "Pmm2", "property": "phonon spectrum", "method": {"name": "harmonic phonons by finite displacements in r²SCAN", "program": "The DFT code for the forces and phonopy 4.13 for the interpolation, with our own scripts for the force constants and sums", "known_error": "In our tests of r²SCAN on insulators without moments, the highest optical frequency at Γ, without any longitudinal shift, was typically 1.3% from the measured one (91 crystals) and the entropy at 298 K 1.2% (62), with nine in ten within about 6 and 4%, but one soft polar mode was 30% too low."}, "notes": ["The force constants are from frozen waves at 10 distinct wavevectors, on a superlattice that is at least 10 Å across.", "The LO–TO splitting is from Born charges and ε∞ found by perturbation theory with r²SCAN.", "The optical frequencies at Γ are without the shift of the longitudinal modes.", "The sums over the modes are given whether or not the crystal survives to each temperature, and leave out anharmonicity and thermal expansion.", "An instability between the calculated wavevectors could be missed, as could a weak one to a uniform strain.", "The Debye temperature is that of a Debye spectrum with the same mean frequency, and can lie far from the usual one, which rests on the sound waves.", "The dispersion's lines are in the reciprocal axes of the conventional cell, and run from Γ up to the wave that doubles the primitive cell. A point with * is interpolated, which is least sure for the lowest branches, and can make a real mode imaginary. At ζ = 0 the longitudinal modes have their shift for that direction.", "Wavevectors q are in the reciprocal axes of the conventional cell.", "The remaining notes are on the crystal's structure and ground state.", "The gap in r²SCAN is typically 20 to 30% too narrow, by our tests."], "values": {"has_imaginary_modes": false, "highest_frequency_cm-1": 1083, "optical_frequencies_at_gamma_cm-1": [118, 165, 181, 234, 245, 298, 308, 335, 341, 373, 409, 424, 470, 519, 571, 621, 621, 656, 662, 676, 693, 698, 698, 709, 714, 719, 731, 783, 851, 1026], "highest_longitudinal_frequency_at_gamma_cm-1": 1083, "frequencies_at_zone_boundary_cm-1": {"q = (0, 1/2, 0)": [41, 60, 90, 121, 156, 198, 213, 215, 300, 322, 339, 340, 380, 406, 419, 467, 531, 574, 619, 622, 654, 662, 680, 688, 693, 709, 712, 714, 731, 800, 802, 888, 1083], "q = (0, 1/2, 1/2)": [143, 145, 187, 187, 214, 222, 247, 247, 256, 259, 260, 298, 325, 394, 422, 442, 559, 562, 620, 623, 633, 651, 665, 668, 710, 716, 716, 732, 801, 820, 831, 835, 1007], "q = (0, 0, 1/2)": [143, 160, 188, 190, 191, 221, 247, 247, 253, 258, 262, 295, 301, 380, 455, 491, 525, 564, 621, 622, 623, 642, 665, 672, 706, 710, 716, 769, 775, 792, 844, 861, 1001], "q = (1/2, 0, 1/2)": [190, 191, 235, 239, 276, 300, 307, 316, 355, 372, 388, 402, 414, 525, 539, 567, 569, 607, 607, 613, 632, 632, 676, 683, 689, 706, 714, 717, 719, 752, 759, 765, 974], "q = (1/2, 0, 0)": [205, 236, 247, 271, 299, 339, 339, 340, 345, 349, 363, 368, 388, 483, 499, 529, 559, 594, 603, 607, 633, 666, 676, 685, 696, 713, 721, 726, 745, 769, 781, 803, 977], "q = (1/2, 1/2, 1/2)": [207, 226, 228, 255, 260, 267, 303, 343, 352, 362, 379, 401, 405, 530, 532, 575, 581, 596, 598, 618, 630, 642, 676, 684, 689, 692, 715, 720, 731, 745, 759, 765, 975], "q = (1/2, 1/2, 0)": [228, 238, 250, 298, 299, 307, 324, 342, 349, 349, 363, 376, 381, 481, 492, 511, 578, 591, 594, 610, 660, 664, 677, 685, 693, 710, 722, 722, 745, 764, 783, 802, 978]}, "dispersion_cm-1": {"(ζ, 0, 0)": {"ζ = 0": [0, 0, 0, 118, 175, 181, 245, 248, 298, 308, 335, 341, 373, 409, 424, 470, 519, 571, 621, 635, 656, 676, 686, 693, 698, 699, 709, 719, 731, 783, 851, 910, 1026], "ζ = 1/4*": [111, 177, 225, 227, 258, 272, 296, 315, 333, 337, 364, 399, 399, 427, 432, 483, 514, 539, 609, 621, 671, 673, 679, 686, 690, 694, 713, 730, 733, 802, 806, 877, 1000], "ζ = 1/2": [205, 236, 247, 271, 299, 339, 339, 340, 345, 349, 363, 368, 388, 483, 499, 529, 559, 594, 603, 607, 633, 666, 676, 685, 696, 713, 721, 726, 745, 769, 781, 803, 977]}, "(0, ζ, 0)": {"ζ = 0": [0, 0, 0, 118, 165, 181, 234, 245, 298, 308, 341, 341, 377, 409, 431, 470, 522, 571, 621, 621, 662, 666, 676, 693, 698, 703, 709, 714, 731, 759, 851, 873, 1083], "ζ = 1/4*": [26, 39, 80, 104, 167, 180, 226, 235, 299, 309, 340, 353, 367, 411, 425, 468, 527, 572, 620, 622, 660, 662, 679, 690, 694, 709, 709, 714, 731, 772, 832, 882, 1083], "ζ = 1/2": [41, 60, 90, 121, 156, 198, 213, 215, 300, 322, 339, 340, 380, 406, 419, 467, 531, 574, 619, 622, 654, 662, 680, 688, 693, 709, 712, 714, 731, 800, 802, 888, 1083]}, "(0, 0, ζ)": {"ζ = 0": [0, 0, 0, 118, 165, 181, 234, 245, 298, 310, 335, 341, 373, 411, 424, 485, 519, 577, 621, 621, 656, 662, 692, 696, 699, 709, 714, 719, 726, 783, 827, 917, 1026], "ζ = 1/4*": [88, 106, 145, 148, 174, 191, 208, 231, 282, 306, 310, 322, 344, 401, 448, 503, 529, 533, 621, 621, 649, 657, 664, 687, 703, 710, 715, 740, 774, 785, 817, 900, 1013], "ζ = 1/2": [143, 160, 188, 190, 191, 221, 247, 247, 253, 258, 262, 295, 301, 380, 455, 491, 525, 564, 621, 622, 623, 642, 665, 672, 706, 710, 716, 769, 775, 792, 844, 861, 1001]}}, "density_of_states": {"bin_width_cm-1": 100, "percent_of_modes": [1, 7, 15, 16, 8, 9, 20, 17, 5, 2, 1]}, "mean_frequency_cm-1": 515, "mean_frequency_by_element_cm-1": {"Al": 450, "O": 505, "N": 632}, "debye_temperature_of_the_mean_frequency_K": 988, "widest_gap_cm-1": 57, "branch_groups": [{"branches": 32, "range_cm-1": [0, 917], "kinetic_energy_percent": {"Al": 46, "N": 28, "O": 26}}, {"branches": 1, "range_cm-1": [974, 1083], "kinetic_energy_percent": {"O": 71, "Al": 28}}], "zero_point_energy_meV_per_atom": 95.8, "vibrational_free_energy_meV_per_atom": {"50 K": 96, "100 K": 95, "200 K": 91, "298 K": 83, "600 K": 26, "1000 K": -102}, "vibrational_entropy_J_per_K_mol_atoms": {"50 K": 0.2, "100 K": 1.5, "200 K": 6.1, "298 K": 11.3, "600 K": 24.4, "1000 K": 36.1}, "isochoric_heat_capacity_J_per_K_mol_atoms": {"50 K": 0.7, "100 K": 3.6, "200 K": 10.3, "298 K": 15.3, "600 K": 21.6, "1000 K": 23.7}, "isochoric_specific_heat_at_298_K_J_per_g_K": 0.749, "mean_on_site_force_constant_N_per_m": {"Al": 390, "O": 299, "N": 356}, "rms_displacement_along_one_axis_at_298_K_Å": {"Al": 0.062, "O": 0.075, "N": 0.062}, "rms_displacement_along_one_axis_at_0_K_Å": {"Al": 0.043, "O": 0.053, "N": 0.048}, "rms_displacement_by_axis_at_298_K_Å": {"Al": {"a": 0.06, "b": 0.062, "c": 0.064}, "O": {"a": 0.079, "b": 0.07, "c": 0.076}, "N": {"a": 0.06, "b": 0.064, "c": 0.063}}}, "structure": {"cell": {"a": 3.059, "b": 9.286, "c": 4.369}, "sites": [["Al", "1a", 0, 0, 0], ["Al", "2g", 0, 0.3354, 0.0098], ["Al", "2h", 0.5, 0.1653, 0.5042], ["O", "1b", 0, 0.5, 0.8452], ["O", "2h", 0.5, 0.3075, 0.2291], ["N", "1c", 0.5, 0, 0.2529], ["N", "2g", 0, 0.1696, 0.7497]], "relaxed_in": "r²SCAN", "starting_structure": "a calculated one from the Alexandria database"}, "ground_state": {"method": "r²SCAN", "program": "dft", "energy_above_hull_meV_per_atom": 117, "magnetic_order": "none"}, "notes_on_the_results": {"notes": ["The zone's boundary is listed only where a wave doubles the cell. The softest mode there has 65% of its kinetic energy on Al, 22% on N and 12% on O, and moves the atoms mostly along a."]}, "run_times": {"this_property": ["r²SCAN single point, 23 runs (11 atoms, 128 k-points): 9 to 13 s each on 4 vCPUs (AMD EPYC), summing to 4.3 min.", "r²SCAN single point, 104 runs: from 5 s (22 atoms, 64 k-points) to 17 s (44 atoms, 32 k-points) on 16 vCPUs (AMD EPYC), summing to 16 min.", "r²SCAN DFPT permittivity and Born charges with their ground state (11 atoms, 72 k-points, further k-points of its own for the field's response): 30 s on 4 vCPUs (Intel Xeon Platinum 8124M).", "phonopy, phonon spectrum and thermal properties from given force constants (11 atoms): 5 s on 4 vCPUs (Intel Xeon).", "phonopy, phonon density of states from given force constants (11 atoms): 2 s on 4 vCPUs (Intel Xeon).", "phonopy, phonon dispersion from given force constants (11 atoms): 2 s on 4 vCPUs (Intel Xeon).", "Together these used 4.5 vCPU-hours."]}}